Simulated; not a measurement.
{"formula": "PbMoF5", "space_group": "C2/c", "property": "refractive index and optical absorption", "method": {"name": "r²SCAN+U by independent particles, moved to HSE06's gap, without excitons, local fields, phonons or spin–orbit coupling", "program": "dft", "known_error": "We have no test on magnets, and in our tests on 54 other crystals with direct gaps over 1.2 eV, it missed the refractive index measured below the gap by 3% on average."}, "notes": ["In a magnet one shift for all transitions is crude, and those within an ion's own shell, which colour many such crystals, are missing. With Pb, spin–orbit coupling could lower the edge by anything from almost nothing to about 1.2 eV, and no value from this spectrum is corrected for that. If p, d or f levels of Pb form a band edge, spin–orbit coupling mixes them, which can brighten a weak or forbidden transition, though not one that parity forbids, and can shrink the spread between polarisations.", "Spin–orbit coupling, which is left out, may change the gap and this spectrum.", "The onsets share the error of HSE06's gap. In our one test on a magnet of a 4d or 5d metal HSE06's gap was about 2 eV wider than the measured one, and in 44 magnetic insulators of 3d metals it missed by 0.7 eV on average.", "Coordinates of k are in the reciprocal axes of the conventional cell.", "The remaining notes are on the crystal's structure and ground state.", "The gap in r²SCAN+U may be too narrow, but a U on Mo or W can also open a gap in a crystal that is really a metal.", "r²SCAN+U can choose the wrong magnetic order, or give one to a crystal that really has none."], "structure": {"cell": {"a": 9.359, "b": 7.037, "c": 8.117, "beta": 112.21}, "sites": [["Pb", "4e", 0, 0.4696, 0.25], ["Mo", "4a", 0, 0, 0], ["F", "4e", 0, 0.0736, 0.25], ["F", "8f", 0.0238, 0.2902, 0.5498], ["F", "8f", 0.2331, 0.0354, 0.0989]], "relaxed_in": "r²SCAN+U (U = 2.7 eV on Mo)", "starting_structure": "a calculated one from the Alexandria database"}, "values": {"refractive_index_at_long_wavelengths": 1.66, "electronic_permittivity": 2.77, "refractive_index_at_589_nm": 1.69, "refractive_index_at_589_nm_by_polarisation": {"at 9° from c": 1.68, "along b": 1.68, "nearly perpendicular to the bc plane": 1.72}, "birefringence_at_long_wavelengths": 0.038, "birefringence_at_589_nm": 0.041, "abbe_number": 32, "onset_of_direct_absorption_at_1_per_μm_eV": 4.4, "onset_above_band_gap_eV": 0.62, "onset_of_direct_absorption_at_10_per_μm_eV": 5.84, "direct_absorption_at_589_nm_per_μm": 0, "efficiency_of_an_ideal_solar_cell_0.5_μm_thick_by_direct_absorption_percent": 0.0}, "ground_state": {"method": "r²SCAN+U", "program": "dft", "energy_above_hull_meV_per_atom": 26, "magnetic_order": "antiferromagnetic"}, "notes_on_the_results": {"notes": ["Every transition is moved down by 0.05 eV, which makes the least direct gap 3.79 eV, as in HSE06. That is also its band gap, to within 0.02 eV.", "The transition across r²SCAN+U's least direct gap, at the zone-boundary point k = (0.5, 0.5, 0), is forbidden or nearly so: its Kane energy 2|p|²/m is under 0.01 eV. The first transition at that point whose mean Kane energy is 1 eV or more lies 2.03 eV higher.", "Direct absorption that is under 1 per μm, but can still matter in a thick piece, begins at the least direct gap of 3.79 eV.", "Some polarisation reaches 1 per μm at 4.02 eV, and at 4.46 eV all of them do, a spread of 0.44 eV. The first polarisation lies at 10° from a and the last perpendicular to the ab plane, 80° apart. In between, the strongest absorption falls back to 1.6 per μm, at 4.45 eV.", "Up to 11 eV, the mean ε₂, smoothed by 0.1 eV, has peaks of 3.4 at 6.8 eV, 3.5 at 8.3 eV and 3.5 at 9.0 eV."]}, "run_times": {"this_property": ["HSE06 single point with band energies (14 atoms, 30 k-points, bands at 4 k-points, spin-polarised): 15 s on 16 vCPUs (AMD EPYC).", "PBEsol+U single point (14 atoms, 12 k-points, spin-polarised): 10 s on 4 vCPUs (Intel Xeon 6975P-C).", "HSE06 single point (14 atoms, 30 k-points, spin-polarised): 13 s on 16 vCPUs (AMD EPYC).", "r²SCAN+U single point with independent-particle optics (14 atoms, 144 k-points, 123 bands, k·p interpolation between the k-points, spin-polarised): 56 s on 16 vCPUs (AMD EPYC).", "r²SCAN+U single point with independent-particle optics (14 atoms, 144 k-points, 1 k-point for the optics, 38 empty bands, spin-polarised): 55 s on 16 vCPUs (Intel Xeon).", "Together these used 38 vCPU-minutes."]}}